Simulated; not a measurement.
{"series": "SiH3Cl* → SiH3* + Cl* on C54-TiSi₂(111)", "what_changes": "the layer that covers the face", "about": "These values are gathered from the members' own records, and the series may have further members that aren't given here. A pair of members is compared in the methods that have both. The methods disagree on it if two put it in opposite orders, each by more than any stated margin, and it's otherwise too close to tell if one is within that margin. Signs are counted likewise. A percentage is null where the mean size is within the margin. Agreement between methods doesn't show that they're right.", "quantities": [{"quantity": "the top above the free molecule, in eV", "methods_and_checks": ["Plane-wave PAW DFT. rev-vdW-DF2 made the structures and vibrations, from starts that learned potentials proposed, and r²SCAN+rVV10, optB88-vdW and RPBE are single points on those structures. optB88-vdW is close kin to rev-vdW-DF2, so their agreement shows little. RPBE has no dispersion, so it binds large fragments too weakly, to the slab and to each other. A star marks what is adsorbed. Energies are electronic, with no zero-point energy unless they say so. PET-MAD ran with D3 dispersion. A covered cell keeps its whole layer, and no barrier to getting through that is counted. Against 15 barriers of small molecules on Ru, Rh, Ir and NiAl, derived from measurements (three are those of functionals that match molecular beams, one of them RPBE), the mean absolute error was 0.41 eV (46% of the mean size) in rev-vdW-DF2, 0.50 (55%) in r²SCAN+rVV10, 0.35 (39%) in optB88-vdW and 0.16 (18%) in RPBE. On average rev-vdW-DF2 put the 7 from the gas 0.56 eV (77%) too low, the 5 splittings on the surface 0.29 eV (31%) too low and the 3 recombinations 0.28 eV (22%) too high. In rev-vdW-DF2, 29 differences between them of over 0.2 eV (0.87 on average) were 58% off, and 86% had the right sign. So rev-vdW-DF2 missed our pass mark (0.2 eV and 25%, with differences under 50% off and 85% right in sign). RPBE met it. Trends between faces are barely tested. No measured case had a halogen, a precursor or a large ligand, or was on Mo or a silicide. That check is of clean faces. Among spectators only two values were checked, water's binding among O on Ru and CO's barrier to burning among O on Rh (with 0.44 of a layer, against the measured 0.5), and the mean absolute error was 0.18 eV (20% of the mean size) in rev-vdW-DF2, 0.33 (37%) in r²SCAN+rVV10, 0.18 (21%) in optB88-vdW and 0.27 (30%) in RPBE. These are too few for a pass."], "members": [{"member": "none", "rev-vdW-DF2": -0.07, "r²SCAN+rVV10": -0.06, "optB88-vdW": 0.02, "RPBE": 0.63}, {"member": "C6H6*, 3 in the cell, or 1.7 a nm² (C6H6 is benzene, C6H6)", "note": "On the lowest proposed path DFT couldn't converge this step's saddle, so the barrier is only an estimate, which may be too high or too low. Its own record lists doubts.", "rev-vdW-DF2": -0.38, "r²SCAN+rVV10": -0.33, "optB88-vdW": -0.31}, {"member": "N(CH3)2*, 5 in the cell, or 3.7 a nm²", "note": "Its own record lists doubts. ", "r²SCAN+rVV10": 0.47, "RPBE": 1.48}, {"member": "(Cp)*, 7 in the cell, or 3.9 a nm² (Cp is cyclopentadienyl, C5H5)", "note": "The reactants are still whole on both sides of this saddle, so it only changes how they're bound. Its own record lists doubts. ", "rev-vdW-DF2": 0.72, "r²SCAN+rVV10": 0.77, "RPBE": 1.73}, {"member": "CH3CH(CH3)O*, 6 in the cell, or 4.4 a nm²", "note": "Its own record lists doubts. ", "r²SCAN+rVV10": 0.66, "optB88-vdW": 0.65, "RPBE": 1.68}, {"member": "Si*, 12 in the cell, or 8.8 a nm²", "rev-vdW-DF2": 0.27, "r²SCAN+rVV10": 0.31, "optB88-vdW": 0.29, "RPBE": 0.98}, {"member": "Cl*, 14 in the cell, or 10.3 a nm²", "note": "Its own record lists doubts. ", "r²SCAN+rVV10": 2.1, "optB88-vdW": 2.12, "RPBE": 3.43}, {"member": "F*, 21 in the cell, or 15.4 a nm²", "note": "Its own record lists doubts. ", "r²SCAN+rVV10": 0.83, "optB88-vdW": 0.76, "RPBE": 2.13}]}]}